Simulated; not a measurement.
{"formula": "C5H7ClNO4PZn", "space_group": "P2_1/c", "property": "refractive index and optical absorption", "method": {"name": "r²SCAN+rVV10 by independent particles, moved to HSE06's gap, without excitons, local fields, phonons or spin–orbit coupling", "program": "dft", "known_error": "In our tests on 54 crystals with direct gaps over 1.2 eV, it missed the refractive index measured below the gap by 3% on average, while Abbe numbers were about a quarter too high, and absorption near the edge was often only half the measured."}, "notes": ["Local fields would lower the index and the absorption most for light polarised perpendicular to its layers. In our tests on four layered semiconductors, that index less the one within the layers was 0.2 to 0.6 too high, so a large birefringence may be half the real one, and a small one many times too small or of the wrong sign.", "Coordinates of k are in the reciprocal axes of the conventional cell.", "The remaining notes are on the crystal's structure and ground state.", "The gap in r²SCAN+rVV10 is typically 20 to 30% too narrow, by our tests."], "values": {"refractive_index_at_long_wavelengths": 1.68, "electronic_permittivity": 2.82, "refractive_index_at_589_nm": 1.71, "refractive_index_at_589_nm_by_polarisation": {"at 50° from c": 1.59, "along b": 1.74, "at 32° from a": 1.78}, "birefringence_at_long_wavelengths": 0.182, "birefringence_at_589_nm": 0.196, "abbe_number": 35, "onset_of_direct_absorption_at_1_per_μm_eV": 4.81, "onset_above_band_gap_eV": 0.01, "onset_of_direct_absorption_at_10_per_μm_eV": 5.01, "direct_absorption_at_589_nm_per_μm": 0, "efficiency_of_an_ideal_solar_cell_0.5_μm_thick_by_direct_absorption_percent": 0.0}, "structure": {"cell": {"a": 11.105, "b": 9.323, "c": 8.667, "beta": 107.94}, "sites": [["N", "4e", 0.233, 0.0823, 0.0188], ["H", "4e", 0.0126, 0.2524, 0.1352], ["H", "4e", 0.0256, 0.0221, 0.2895], ["H", "4e", 0.1584, 0.2145, 0.4676], ["H", "4e", 0.178, 0.6674, 0.762], ["H", "4e", 0.2919, 0.1003, 0.9476], ["H", "4e", 0.3061, 0.6214, 0.5738], ["H", "4e", 0.4396, 0.7142, 0.3463], ["Zn", "4e", 0.3638, 0.0202, 0.6529], ["C", "4e", 0.0772, 0.1675, 0.1281], ["C", "4e", 0.0846, 0.039, 0.212], ["C", "4e", 0.1548, 0.1877, 0.0327], ["C", "4e", 0.1681, 0.567, 0.6969], ["C", "4e", 0.2413, 0.5436, 0.5965], ["P", "4e", 0.4616, 0.2142, 0.4118], ["O", "4e", 0.3663, 0.1265, 0.4651], ["O", "4e", 0.4018, 0.1415, 0.8456], ["O", "4e", 0.4163, 0.7582, 0.4383], ["O", "4e", 0.489, 0.6355, 0.212], ["Cl", "4e", 0.1709, 0.5677, 0.1206]], "relaxed_in": "r²SCAN+rVV10", "starting_structure": "a measured one from the Crystallography Open Database"}, "ground_state": {"method": "r²SCAN+rVV10", "program": "dft", "energy_above_hull_meV_per_atom": 125, "magnetic_order": "none"}, "notes_on_the_results": {"notes": ["Every transition is moved up by 1.07 eV, which makes the least direct gap 4.81 eV, as in HSE06. That is also its band gap.", "The transition across r²SCAN+rVV10's least direct gap, at a point near k = (0.5, 0.42, −0.03), is weak: its Kane energy 2|p|²/m is 0.09 eV, as a mean over polarisations. Several states lie at each end, and the Kane energy is summed over those at one end. The first transition at that point whose mean Kane energy is 1 eV or more lies 1.47 eV higher.", "The polarisations' onsets lie close together: their spread, from where one reaches 1 per μm to where all do, is 0.05 eV.", "Up to 12 eV, the mean ε₂, smoothed by 0.1 eV, has peaks of 1.4 at 5.5 eV, 2.3 at 6.2 eV and 2.6 at 6.8 eV.", "The onsets share the error of HSE06's gap. In our tests on crystals other than halides to which it gave 4 to 6 eV, HSE06 missed 14 measured band gaps by 0.4 eV on average, nearly always too narrow, and 28 edges of absorption by as much, either way.", "The remaining notes are on the crystal's structure and ground state.", "Its volume ends 5% smaller than in the measured structure from which it began. The calculation leaves out thermal and zero-point expansion."]}, "run_times": {"this_property": ["HSE06 single point with band energies (80 atoms, 6 k-points, bands at 8 k-points): 37 s on 32 vCPUs (AMD EPYC).", "r²SCAN+rVV10 single point with independent-particle optics (80 atoms, 24 k-points, 361 bands, k·p interpolation between the k-points): 84 s on 16 vCPUs (AMD EPYC).", "r²SCAN+rVV10 single point with independent-particle optics (80 atoms, 24 k-points, 1 k-point for the optics, 123 empty bands): 52 s on 16 vCPUs (AMD EPYC).", "Together these used 56 vCPU-minutes."]}}